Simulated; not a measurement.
{"formula": "SiO2", "space_group": "C2/c", "property": "refractive index and optical absorption", "method": {"name": "r²SCAN by independent particles, moved to HSE06's gap, without excitons, local fields, phonons or spin–orbit coupling", "program": "dft", "known_error": "In our tests on 54 crystals with direct gaps over 1.2 eV, it missed the refractive index measured below the gap by 3% on average, while Abbe numbers were about a quarter too high, and absorption near the edge was often only half the measured."}, "notes": ["The onsets share the error of HSE06's gap. In our tests on 19 crystals other than halides to which it gave over 6 eV, HSE06 missed the measured gap, mostly an edge of absorption, by 0.65 eV on average, and was usually too narrow.", "The remaining notes are on the crystal's structure and ground state.", "A crystal with this formula and space group has been made, but this one began from another, predicted structure, and needn't have the same arrangement of atoms.", "The gap in r²SCAN is typically 20 to 30% too narrow, by our tests."], "caution": "The crystal's structure or ground state is in some doubt; see the notes after the results.", "structure": {"cell": {"a": 8.9, "b": 4.856, "c": 8.703, "beta": 112.85}, "sites": [["Si", "8f", 0.1877, 0.1343, 0.8132], ["O", "4c", 0.25, 0.25, 0], ["O", "4e", 0, 0.962, 0.25], ["O", "8f", 0.2028, 0.3708, 0.6894]], "relaxed_in": "r²SCAN", "starting_structure": "a calculated one from the Alexandria database"}, "values": {"refractive_index_at_long_wavelengths": 1.47, "electronic_permittivity": 2.15, "refractive_index_at_589_nm": 1.47, "birefringence_at_long_wavelengths": 0.006, "birefringence_at_589_nm": 0.006, "abbe_number": 91, "onset_of_direct_absorption_at_1_per_μm_eV": 9.11, "onset_above_band_gap_eV": 1.5, "onset_of_direct_absorption_at_10_per_μm_eV": 9.57, "direct_absorption_at_589_nm_per_μm": 0, "efficiency_of_an_ideal_solar_cell_0.5_μm_thick_by_direct_absorption_percent": 0.0}, "measured": ["Measured on SiO2 (phase not stated): electronic permittivity 2.37.", "Measured on SiO2 (α-quartz, P3121): electronic permittivity 2.4.", "Measured on SiO2 (amorphous): electronic permittivity 2.15 (high-frequency dielectric constant).", "Measured on SiO2 (amorphous): refractive index 1.46 (glass).", "Measured on SiO2 (amorphous, fused quartz): refractive index 1.47 (approximate).", "Measured on SiO2 (phase not stated): refractive index 1.54 (powder, filler pigment).", "Measured on SiO2 (quartz, P3121): size of the birefringence 0.009 (amethyst quartz).", "Measured on SiO2 (quartz, P3121): size of the birefringence 0.0088 (single crystal, at 1000 nm).", "Measured on SiO2 (phase not stated): size of the birefringence 0.009."], "ground_state": {"method": "r²SCAN", "program": "dft", "energy_above_hull_meV_per_atom": 9, "magnetic_order": "none"}, "notes_on_the_results": {"notes": ["Every transition is moved up by 1.17 eV, which makes the least direct gap 7.61 eV, as in HSE06. That is also its band gap.", "The transition across r²SCAN's least direct gap, at Γ, is forbidden or nearly so: its Kane energy 2|p|²/m is under 0.01 eV. The first transition at that point whose mean Kane energy is 1 eV or more lies 1.54 eV higher.", "Direct absorption that is under 1 per μm, but can still matter in a thick piece, begins at the least direct gap of 7.61 eV.", "Some polarisation reaches 1 per μm at 9.06 eV, and at 9.23 eV all of them do, a spread of 0.17 eV. The first polarisation lies along c and the last at 35° from a, 78° apart.", "Up to 15 eV, the mean ε₂, smoothed by 0.1 eV, has peaks of 2.7 at 12.5 eV and 2.2 at 13.9 eV.", "The remaining notes are on the crystal's structure and ground state.", "The crystal lies 9 meV per atom above another structure of this formula, a measured one (COD 9005017) in space group P3_221."]}, "run_times": {"this_property": ["HSE06 single point with band energies (12 atoms, 30 k-points, bands at 5 k-points): 9 s on 16 vCPUs (AMD EPYC).", "r²SCAN single point with independent-particle optics (12 atoms, 108 k-points, 72 bands, k·p interpolation between the k-points): 22 s on 4 vCPUs (AMD EPYC).", "r²SCAN single point with independent-particle optics (12 atoms, 108 k-points, 1 k-point for the optics, 26 empty bands): 9 s on 4 vCPUs (AMD EPYC).", "Together these used 4.5 vCPU-minutes."]}}